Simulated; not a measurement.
{"formula": "Zn2SnSiP4", "space_group": "I-4", "property": "lattice thermal conductivity", "of": {"temperature_K": 300}, "method": {"name": "the phonons' Boltzmann equation with three-phonon, four-phonon and isotope scattering, and wave-like tunnelling between branches, on forces from r²SCAN", "program": "The DFT code, phono3py 4.13 and FourPhonon 1.3, with our own scripts for the force constants", "known_error": "In our test of r²SCAN near 300 K on 44 crystals that are bonded in three dimensions, it lay typically 13% above single crystals' measured values and 50% above polycrystals', and one in ten was off by a factor of 2."}, "notes": ["Sn and Si are ordered here on sites with like surroundings, over which a real sample may mix them at random. The conductivity is the ordered model's. Scattering by disorder is left out, so the disordered alloy's may be several times lower, above all where it mixes unlike masses.", "The conductivity is a mean over directions, for the perfect lattice as it is at 0 K, whether or not that survives to this temperature.", "The force constants were fitted to the forces in 178 randomly displaced supercells, with Born charges found by perturbation theory with r²SCAN.", "The strongest bonds set the cubic forces' share, which says little of a loosely held atom.", "The carriers' medians are weighted by the heat that each mode carries, and that of the free path needn't be the product of the other two. These medians follow whichever modes still carry the heat, so more scattering can raise them.", "Branches are counted from the lowest at each wavevector.", "The phonons' mesh has 1,210 wavevectors, and a listed mode's share of the heat is that of all its equivalent wavevectors together. The modes nearest Γ also stand for the longer waves that the mesh misses, so their shares, and those of the lowest frequencies, depend on the mesh.", "The grains' walls are taken to scatter every phonon. The values by axis within one grain have the bulk crystal's tunnelling.", "An element's sites are numbered in the order in which the structure lists them.", "Wavevectors q are in the reciprocal axes of the conventional cell.", "The values leave out spin–orbit coupling.", "The remaining notes are on the crystal's structure and ground state.", "The gap in r²SCAN is typically 20 to 30% too narrow, by our tests."], "structure": {"cell": {"a": 5.512, "c": 10.9}, "sites": [["Zn", "2a", 0, 0, 0], ["Zn", "2c", 0, 0.5, 0.25], ["Sn", "2b", 0, 0, 0.5], ["Si", "2d", 0, 0.5, 0.75], ["P", "8g", 0.2284, 0.2482, 0.8667]], "relaxed_in": "r²SCAN", "starting_structure": "a calculated one from the Open Quantum Materials Database"}, "values": {"conductivity_W_per_m_K": 28, "conductivity_by_axis_W_per_m_K": {"a": 29, "b": 29, "c": 26}, "isotopically_pure_conductivity_W_per_m_K": 29, "conductivity_in_100_nm_grains_W_per_m_K": 6.5, "conductivity_by_axis_within_one_100_nm_grain_W_per_m_K": {"a": 6.8, "b": 6.8, "c": 5.9}, "frequency_below_which_heat_is_carried_in_100_nm_grains_cm-1": {"50%": 69, "90%": 130}, "percent_of_heat_by_the_lowest_three_branches_in_100_nm_grains": 80, "lattice_thermal_diffusivity_mm2_per_s": 16, "isochoric_heat_capacity_MJ_per_m3_K": 1.73, "heat_carriers": {"median_free_path_nm": 500, "median_speed_km_per_s": 3.2, "median_lifetime_ps": 160, "percent_of_heat_capacity_that_carries_half_the_heat": 0.5}, "frequency_below_which_heat_is_carried_cm-1": {"50%": 47, "90%": 77}, "percent_of_heat_by_frequency_cm-1": {"0 to 30": 15, "30 to 40": 20, "40 to 50": 24, "50 to 60": 10, "60 to 70": 13, "70 to 80": 9, "80 to 90": 3, "90 to 100": 1, "over 100": 5}, "percent_of_heat_by_branch": {"1": 37, "2": 29, "3": 28, "4": 0, "5": 0, "6": 1, "7 to 24": 3}, "modes_that_carry_the_most_heat": [{"branch": 3, "at": "q = (1/11, 0, 0)", "equivalent_wavevectors": 4, "frequency_cm-1": 31, "speed_km_per_s": 5.6, "lifetime_ps": 470, "percent_of_heat": 7.6}, {"branch": 3, "at": "q = (1/11, 0, 1/5)", "equivalent_wavevectors": 8, "frequency_cm-1": 50, "speed_km_per_s": 5.7, "lifetime_ps": 190, "percent_of_heat": 5.8}, {"branch": 1, "at": "q = (1/11, 0, 1/5)", "equivalent_wavevectors": 8, "frequency_cm-1": 23, "speed_km_per_s": 2.7, "lifetime_ps": 500, "percent_of_heat": 3.6}, {"branch": 3, "at": "q = (0, 0, 1/5)", "equivalent_wavevectors": 2, "frequency_cm-1": 34, "speed_km_per_s": 5.5, "lifetime_ps": 340, "percent_of_heat": 3.1}, {"branch": 1, "at": "q = (1/11, 0, 0)", "equivalent_wavevectors": 4, "frequency_cm-1": 21, "speed_km_per_s": 3.7, "lifetime_ps": 380, "percent_of_heat": 2.7}, {"branch": 3, "at": "q = (1/11, 1/11, 0)", "equivalent_wavevectors": 4, "frequency_cm-1": 47, "speed_km_per_s": 5.7, "lifetime_ps": 180, "percent_of_heat": 2.7}, {"branch": 2, "at": "q = (1/11, 0, 0)", "equivalent_wavevectors": 4, "frequency_cm-1": 22, "speed_km_per_s": 3.8, "lifetime_ps": 320, "percent_of_heat": 2.4}, {"branch": 1, "at": "q = (1/11, 1/11, 0)", "equivalent_wavevectors": 4, "frequency_cm-1": 22, "speed_km_per_s": 2.8, "lifetime_ps": 650, "percent_of_heat": 2.3}], "heat_capacity_weighted_anharmonic_linewidth_percent_of_frequency": 0.83, "cubic_forces_at_classical_thermal_displacements_percent_of_harmonic": 16, "four_phonon_percent_of_heat_carrying_phonons_scattering": 8, "tunnelling_percent_of_conductivity": 0}, "ground_state": {"method": "r²SCAN", "program": "dft", "energy_above_hull_meV_per_atom": 9, "magnetic_order": "none"}, "notes_on_the_results": {"notes": ["The conductivity would be 8% higher without four-phonon scattering, and unchanged in the relaxation-time approximation.", "Our own correction for the longest sound waves, which phono3py's mesh samples poorly, gives 16% of the conductivity.", "By the fitted force constants, the lowest optical mode at Γ is 97 cm⁻¹, moving the atoms mostly perpendicular to c, with 58% of its kinetic energy on Zn (45% on Zn2 and 13% on Zn1), 20% on Sn and 19% on P; and the lowest mode of the waves that double the cell, at q = (1/2, 1/2, 0), is 70 cm⁻¹, moving the atoms mostly perpendicular to c, with 50% of its kinetic energy on Sn, 30% on Zn (30% on Zn1) and 20% on P.", "A separate calculation of its harmonic spectrum, by frozen waves, found no imaginary mode at its own wavevectors."]}, "run_times": {"this_property": ["Drawing of randomly displaced supercells: 2 s on 4 vCPUs (AMD EPYC).", "r²SCAN single point, 76 runs: from 6 s to 15 s (both of those: 40 atoms, 9 k-points) on 16 vCPUs (AMD EPYC), summing to 12 min.", "r²SCAN single point, 106 runs: from 11 s (24 atoms, 9 k-points) to 23 s (40 atoms, 2×2×2 k-mesh) on 4 vCPUs (AMD EPYC), summing to 32 min.", "r²SCAN DFPT permittivity and Born charges with their ground state (8 atoms, 5×5×5 k-mesh, further k-points of its own for the field's response): 38 s on 4 vCPUs (AMD EPYC 9R45).", "phono3py and FourPhonon, phonon Boltzmann transport with three-phonon scattering and randomly sampled four-phonon processes, after a fit of force constants to given forces (8 atoms, 1,210 three-phonon q-points): 2.2 min on 16 vCPUs (AMD EPYC).", "Together these used 6.0 vCPU-hours."]}}